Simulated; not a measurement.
{"formula": "CrPaGe2O8", "space_group": "I-4m2", "property": "altermagnetism and spin splitting", "method": {"name": "r²SCAN+U (U = 1 eV on Cr)", "program": "dft", "known_error": "Its classing of a given order agreed with a second analysis for all 137 antiferromagnets in our tests, so it is as sure as the calculated order and structure."}, "notes": ["These values belong to the calculated collinear order, which may well not be the real one, and another order would have others.", "In the calculated order, spins are opposed in all of the Cr–Cr pairs at 5.74 Å and in none at 6.44 Å. The real crystal's pattern can be another.", "The values leave out spin–orbit coupling.", "The remaining notes are on the crystal's structure and ground state.", "Few compounds of Pa have been made, so a missing competing phase is likelier than usual.", "In our tests on oxides, the gap in r²SCAN with a U missed measured ones by 0.5 eV on average, and was about as often too wide as too narrow.", "r²SCAN+U can choose the wrong magnetic order, or give one to a crystal that really has none."], "structure": {"cell": {"a": 6.725, "c": 6.438}, "sites": [["Cr", "2a", 0, 0, 0], ["Pa", "2c", 0, 0.5, 0.25], ["Ge", "2b", 0, 0, 0.5], ["Ge", "2d", 0, 0.5, 0.75], ["O", "8i", 0.1849, 0, 0.6865], ["O", "8i", 0.3059, 0, 0.063]], "relaxed_in": "r²SCAN+U (U = 1 eV on Cr)", "starting_structure": "a calculated one from the Alexandria database"}, "values": {"is_altermagnet": false, "largest_spin_moment_within_a_sphere_μB": 2.58}, "ground_state": {"method": "r²SCAN+U", "program": "dft", "energy_above_hull_meV_per_atom": 216, "magnetic_order": "antiferromagnetic"}, "notes_on_the_results": {"notes": ["It isn't an altermagnet, since a translation takes one spin's atoms to the other's, which makes the two spins' bands the same at every k-point. None of the orders that were searched is one."]}}